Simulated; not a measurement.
{"formula": "Hf2SeS3", "space_group": "P-3m1", "property": "phonon spectrum", "method": {"name": "harmonic phonons by finite displacements in r²SCAN+rVV10", "program": "The DFT code for the forces and phonopy 4.13 for the interpolation, with our own scripts for the force constants and sums", "known_error": "In our tests of r²SCAN on insulators without moments, the highest optical frequency at Γ, without any longitudinal shift, was typically 1.3% from the measured one (91 crystals) and the entropy at 298 K 1.2% (62), with nine in ten within about 6 and 4%, but one soft polar mode was 30% too low."}, "notes": ["The force constants are from frozen waves at 4 distinct wavevectors, on a superlattice that is at least 11 Å across.", "The LO–TO splitting is from Born charges and ε∞ found by perturbation theory with r²SCAN.", "The sums over the modes are given whether or not the crystal survives to each temperature, and leave out anharmonicity and thermal expansion.", "An instability between the calculated wavevectors could be missed, as could a weak one to a uniform strain.", "The Debye temperature is that of a Debye spectrum with the same mean frequency, and can lie far from the usual one, which rests on the sound waves.", "The dispersion's lines are in the reciprocal axes of the conventional cell, and run from Γ up to the wave that doubles the primitive cell. A point with * is interpolated, which is least sure for the lowest branches, and can make a real mode imaginary. At ζ = 0 the longitudinal modes have their shift for that direction.", "The values leave out spin–orbit coupling."], "caution": "Some of these results are doubtful; see the notes after them.", "structure": {"cell": {"a": 7.316, "c": 5.995}, "sites": [["Hf", "1a", 0, 0, 0], ["Hf", "3e", 0.5, 0, 0], ["Se", "2d", "1/3", "2/3", 0.2693], ["S", "6i", 0.1669, 0.8331, 0.7631]], "relaxed_in": "r²SCAN+rVV10", "starting_structure": "a calculated one from the Alexandria database"}, "values": {"has_imaginary_modes": false, "highest_frequency_cm-1": 334, "optical_frequencies_at_gamma_cm-1": [59, 60, 60, 79, 81, 81, 127, 127, 136, 149, 149, 163, 163, 185, 185, 190, 221, 227, 249, 249, 254, 256, 256, 261, 279, 279, 305, 305, 305, 313, 317, 317, 334], "frequencies_at_zone_boundary_cm-1": {"A": [22, 22, 43, 57, 58, 58, 78, 81, 81, 128, 128, 132, 148, 148, 164, 164, 185, 185, 191, 220, 224, 246, 246, 255, 256, 256, 260, 279, 279, 301, 301, 311, 319, 319, 320, 334], "M": [41, 45, 56, 57, 61, 63, 100, 105, 107, 111, 136, 140, 141, 163, 167, 173, 197, 200, 214, 231, 245, 245, 257, 259, 259, 260, 287, 291, 292, 302, 307, 309, 310, 312, 315, 325], "L": [47, 49, 56, 57, 62, 64, 102, 104, 106, 109, 134, 139, 140, 166, 167, 171, 198, 201, 214, 231, 246, 247, 256, 257, 258, 260, 283, 294, 295, 299, 301, 301, 307, 311, 317, 325]}, "dispersion_cm-1": {"(ζ, 0, 0)": {"ζ = 0": [0, 0, 0, 59, 60, 60, 79, 81, 81, 127, 136, 149, 149, 158, 163, 163, 185, 190, 221, 227, 243, 249, 254, 256, 256, 261, 279, 279, 298, 305, 305, 307, 313, 317, 317, 334], "ζ = 1/4*": [21, 39, 57, 58, 59, 64, 75, 91, 92, 131, 133, 142, 146, 163, 163, 169, 192, 194, 222, 229, 243, 247, 251, 256, 258, 261, 282, 282, 299, 303, 304, 308, 314, 314, 317, 332], "ζ = 1/2": [41, 45, 56, 57, 61, 63, 100, 105, 107, 111, 136, 140, 141, 163, 167, 173, 197, 200, 214, 231, 245, 245, 257, 259, 259, 260, 287, 291, 292, 302, 307, 309, 310, 312, 315, 325]}, "(ζ, ζ, 0)": {"ζ = 0": [0, 0, 0, 59, 60, 60, 79, 81, 81, 127, 136, 149, 149, 158, 163, 163, 185, 190, 221, 227, 243, 249, 254, 256, 256, 261, 279, 279, 298, 305, 305, 307, 313, 317, 317, 334], "ζ = 1/3*": [45, 45, 51, 57, 73, 73, 73, 115, 115, 118, 133, 133, 153, 163, 163, 171, 207, 207, 225, 225, 235, 245, 255, 255, 263, 263, 291, 292, 292, 301, 305, 305, 310, 310, 313, 326], "ζ = 1/2": [41, 45, 56, 57, 61, 63, 100, 105, 107, 111, 136, 140, 141, 163, 167, 173, 197, 200, 214, 231, 245, 245, 257, 259, 259, 260, 287, 291, 292, 302, 307, 309, 310, 312, 315, 325]}, "(0, 0, ζ)": {"ζ = 0": [0, 0, 0, 59, 60, 60, 79, 81, 81, 127, 127, 136, 149, 149, 163, 163, 185, 185, 190, 221, 230, 249, 249, 254, 256, 256, 261, 279, 279, 305, 305, 313, 317, 317, 319, 334], "ζ = 1/4*": [16, 16, 30, 58, 59, 59, 79, 81, 81, 127, 127, 134, 148, 148, 164, 164, 185, 185, 191, 220, 227, 247, 247, 254, 256, 256, 260, 279, 279, 303, 303, 312, 318, 318, 320, 334], "ζ = 1/2": [22, 22, 43, 57, 58, 58, 78, 81, 81, 128, 128, 132, 148, 148, 164, 164, 185, 185, 191, 220, 224, 246, 246, 255, 256, 256, 260, 279, 279, 301, 301, 311, 319, 319, 320, 334]}}, "density_of_states": {"bin_width_cm-1": 20, "percent_of_modes": [0, 2, 12, 4, 4, 3, 6, 5, 8, 3, 4, 4, 13, 4, 8, 15, 3]}, "mean_frequency_cm-1": 195, "mean_frequency_by_element_cm-1": {"Hf": 111, "Se": 161, "S": 262}, "debye_temperature_of_the_mean_frequency_K": 374, "widest_gap_cm-1": 12, "branch_groups": [{"branches": 16, "range_cm-1": [0, 173], "kinetic_energy_percent": {"Hf": 64, "Se": 27}}, {"branches": 20, "range_cm-1": [185, 334], "kinetic_energy_percent": {"S": 83}}], "zero_point_energy_meV_per_atom": 36.3, "vibrational_free_energy_meV_per_atom": {"50 K": 36, "100 K": 32, "200 K": 14, "298 K": -14, "600 K": -142, "1000 K": -370}, "vibrational_entropy_J_per_K_mol_atoms": {"50 K": 4.0, "100 K": 10.7, "200 K": 22.9, "298 K": 31.6, "600 K": 48.3, "1000 K": 60.8}, "isochoric_heat_capacity_J_per_K_mol_atoms": {"50 K": 6.4, "100 K": 13.7, "200 K": 20.7, "298 K": 22.9, "600 K": 24.4, "1000 K": 24.7}, "isochoric_specific_heat_at_298_K_J_per_g_K": 0.258, "mean_on_site_force_constant_N_per_m": {"Hf": 182, "Se": 132, "S": 137}, "rms_displacement_along_one_axis_at_298_K_Å": {"Hf": 0.094, "Se": 0.091, "S": 0.091}, "rms_displacement_along_one_axis_at_0_K_Å": {"Hf": 0.035, "Se": 0.04, "S": 0.049}, "rms_displacement_by_axis_at_298_K_Å": {"Hf": {"c": 0.122, "perpendicular to c": 0.077}, "Se": {"c": 0.097, "perpendicular to c": 0.087}, "S": {"c": 0.1, "perpendicular to c": 0.086}}}, "ground_state": {"method": "r²SCAN+rVV10", "program": "dft", "energy_above_hull_meV_per_atom": 3, "magnetic_order": "none"}, "notes_on_the_results": {"notes": ["The optical frequencies at Γ are without the shift of the longitudinal modes, which takes none above the highest.", "The zone's boundary is listed only where a wave doubles the cell. The softest mode there has 70% of its kinetic energy on Hf, 16% on S and 14% on Se, and moves the atoms mostly perpendicular to c.", "The displacements are rough, since they rest on long waves that slide layers, chains or molecules past one another.", "The remaining notes are on the crystal's structure and ground state.", "At its size, the gap in r²SCAN+rVV10 is typically 20 to 40% too narrow, by our tests, and can be under half the real one."]}, "run_times": {"this_property": ["r²SCAN+rVV10 single point (12 atoms, 144 k-points): 17 s on 4 vCPUs (AMD EPYC).", "r²SCAN+rVV10 single point, 40 runs: from 13 s (12 atoms, 144 k-points) to 49 s (24 atoms, 72 k-points) on 16 vCPUs (AMD EPYC), summing to 23 min.", "r²SCAN DFPT permittivity and Born charges with their ground state (12 atoms, 150 k-points, 576-point k-mesh for the density and further k-points of its own for the field's response): 1.8 min on 16 vCPUs (AMD EPYC).", "phonopy, phonon spectrum and thermal properties from given force constants (12 atoms): 5 s on 4 vCPUs (Intel Xeon).", "phonopy, phonon density of states from given force constants (12 atoms): 3 s on 4 vCPUs (Intel Xeon).", "phonopy, phonon dispersion from given force constants (12 atoms): 1 s on 4 vCPUs (Intel Xeon).", "Together these used 6.6 vCPU-hours."]}}